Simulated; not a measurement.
{"formula": "Y2Ni5Zn5", "space_group": "Pmmm", "property": "electric field gradients and quadrupole couplings", "method": {"name": "r²SCAN", "program": "our DFT code", "known_error": "In our tests on 74 crystals, 83 quadrupole couplings of various elements lay typically 10% from the measured ones, and within 25% four times in five, though small ones can be far off."}, "notes": ["The gradients are for atoms at rest. Vzz is the tensor's principal value of largest size. A coupling is the size of eQVzz/h, for the isotope's tabulated quadrupole moment Q (Stone, IAEA, INDC(NDS)-0833, 2021). A site's number counts its element's sites in the structure's order."], "caution": "Some of these results are doubtful; see the notes after them.", "values": {"sites": {"Y1": {"Vzz_1e21_V_per_m2": -1.37, "asymmetry": 0.51}, "Y2": {"Vzz_1e21_V_per_m2": 2.37, "asymmetry": 0.65}, "Ni1": {"Vzz_1e21_V_per_m2": -1.53, "asymmetry": 0.86, "isotope": "61Ni", "quadrupole_coupling_size_MHz": 5.98, "highest_NQR_line_MHz": 3.34}, "Ni2": {"Vzz_1e21_V_per_m2": -2.02, "asymmetry": 0.69, "isotope": "61Ni", "quadrupole_coupling_size_MHz": 7.89, "highest_NQR_line_MHz": 4.25}, "Zn1": {"Vzz_1e21_V_per_m2": -3.72, "asymmetry": 0.24, "Vzz_axis": "along c", "isotope": "67Zn", "quadrupole_coupling_size_MHz": 11.0, "highest_NQR_line_MHz": 3.25}, "Zn2": {"Vzz_1e21_V_per_m2": -6.29, "asymmetry": 0.11, "Vzz_axis": "along a", "isotope": "67Zn", "quadrupole_coupling_size_MHz": 18.5, "highest_NQR_line_MHz": 5.55}, "Zn3": {"Vzz_1e21_V_per_m2": -5.6, "asymmetry": 0.55, "Vzz_axis": "along a", "isotope": "67Zn", "quadrupole_coupling_size_MHz": 16.5, "highest_NQR_line_MHz": 4.71}}}, "structure": {"cell": {"a": 3.903, "b": 5.121, "c": 8.831}, "sites": [["Y", "1a", 0, 0, 0], ["Y", "1g", 0, 0.5, 0.5], ["Ni", "1d", 0.5, 0, 0.5], ["Ni", "4v", 0.5, 0.2473, 0.2517], ["Zn", "1f", 0.5, 0.5, 0], ["Zn", "2q", 0, 0, 0.3335], ["Zn", "2r", 0, 0.5, 0.1764]], "relaxed_in": "r²SCAN", "starting_structure": "a calculated one from the Alexandria database"}, "ground_state": {"method": "r²SCAN", "program": "our DFT code", "energy_above_hull_meV_per_atom": 36, "magnetic_order": "none"}, "notes_on_the_results": {"notes": ["The gradient at Ni1 and Ni2 is less sure than the known error says. In our repeats of gradients over 0.3 × 10²¹ V/m² that passed our other checks, our DFT code's and VASP's sizes differed by over a quarter at 17 of 48 sites of Ni and 12 of 44 of Ir, against 4% of all others.", "At Y1, Y2, Ni1 and Ni2, a coarser mesh of k-points may change the gradient by up to a quarter, or by 0.04 × 10²¹ V/m² where it is small.", "Where the asymmetry is near 1, Vzz's sign and axis say little.", "The remaining notes are on the crystal's structure and ground state.", "Another structure of this formula, one built by analogy with a form of Dy₂Ni₅Zn₅, in space group Pmmm too but with its atoms arranged differently, lies 35 meV per atom below the crystal."]}, "run_times": {"this_property": ["Our DFT code, r²SCAN single point with electric field gradients (12 atoms, 1,080 k-points): 41 s on 16 vCPUs (Intel Xeon).", "Our DFT code, r²SCAN single point with electric field gradients (12 atoms, 504 k-points): 76 s on 4 vCPUs (Intel Xeon).", "Together these used 16 vCPU-minutes."]}}